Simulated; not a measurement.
{"formula": "CuIn2Se3I", "space_group": "Cm", "property": "band gap", "method": {"name": "HSE06, without phonons or spin–orbit coupling, but for the values that name the coupling", "program": "dft", "known_error": "In our tests on 80 compounds of Cu or Ag, HSE06 missed the measured gap by 0.35 eV on average, and was usually too narrow."}, "notes": ["The change that spin–orbit coupling makes to the gap is from HSE06 made self-consistent with it.", "The remaining notes are on the crystal's structure and ground state.", "r²SCAN binds monovalent Cu in halides too weakly against divalent Cu and the metal, by 0.3 to 0.5 eV for each Cu atom in our tests against measurement. So it makes the real CuCl, CuBr and CuI unstable, and halides with less Cu too stable."], "structure": {"cell": {"a": 13.75, "b": 4.105, "c": 7.126, "beta": 99.92}, "sites": [["Cu", "2a", 0, 0, 0], ["In", "2a", 0.2667, 0, 0.7351], ["In", "2a", 0.5094, 0, 0.4873], ["Se", "2a", 0.4571, 0, 0.8264], ["Se", "2a", 0.7045, 0, 0.5188], ["Se", "2a", 0.9369, 0, 0.291], ["I", "2a", 0.1954, 0, 0.0704]], "relaxed_in": "r²SCAN+rVV10", "starting_structure": "a calculated one from the Materials Project"}, "values": {"band_gap_eV": 1.28, "gap_type": "direct", "valence_top_at": "Γ", "conduction_bottom_at": "Γ", "least_direct_gap_eV": 1.28, "band_gap_with_spin_orbit_eV": 1.2, "least_direct_gap_with_spin_orbit_eV": 1.2}, "ground_state": {"method": "r²SCAN+rVV10", "program": "dft", "energy_above_hull_meV_per_atom": 20, "band_gap_eV": 0.53, "band_gap_with_spin_orbit_eV": 0.51, "magnetic_order": "none"}, "run_times": {"this_property": ["HSE06 single point with band energies (7 atoms, 80 k-points, bands at 3 k-points): 33 s on 16 vCPUs (Intel Xeon).", "HSE06 single point (7 atoms, 16 k-points): 9 s on 16 vCPUs (Intel Xeon).", "HSE06+SOC single point (7 atoms, 16 k-points): 61 s on 16 vCPUs (Intel Xeon).", "Together these used 27 vCPU-minutes."]}}